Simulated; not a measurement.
{"formula": "Ba14SrCa", "space_group": "P4/mmm", "property": "magnetic moments under pressure", "method": {"name": "r²SCAN, from cells of slightly less and more volume with the shape and atoms relaxed, at 0 K", "program": "dft", "known_error": "In our tests of r²SCAN on three strongly magnetic metals, the net moment's fall with pressure was within 12% of the measured one in two of them, but three times too small in YFe₂, and in 29 crystals whose d ln m/d ln V was 1 or more, another meta-GGA found no magnetic order in half, and typically differed by a factor of two in the rest."}, "caution": "Some of these results are doubtful; see the notes after them.", "structure": {"cell": {"a": 10.024, "c": 10.409}, "sites": [["Ba", "1a", 0, 0, 0], ["Ba", "1c", 0.5, 0.5, 0], ["Ba", "2e", 0, 0.5, 0.5], ["Ba", "2f", 0, 0.5, 0], ["Ba", "8r", 0.2533, 0.2533, 0.2576], ["Sr", "1b", 0, 0, 0.5], ["Ca", "1d", 0.5, 0.5, 0.5]], "relaxed_in": "r²SCAN", "starting_structure": "a calculated one from the Alexandria database"}, "values": {"log_moment_slope_with_log_volume": 0.28, "hydrostatic_bulk_modulus_GPa": 9.1}, "ground_state": {"method": "r²SCAN", "program": "dft", "energy_above_hull_meV_per_atom": 0, "magnetic_order": "ferromagnetic", "kind_of_order_is_decided_in_this_method": false}, "notes_on_the_results": {"notes": ["With 2% less and more volume (steps of 0.02 in ln V), and the shape and atoms relaxed, in the same magnetic order, the pressure changes by +0.19 and −0.18 GPa, which is a bulk modulus of 9.1 GPa. Each 1% of volume changes a by 0.38% and c by 0.24%.", "The integral of the spin density's size, which is 0.56 μB per atom, changes by −0.63% when squeezed and by +0.49% when stretched, so d ln m/d ln V is 0.28. The net moment changes by +0.033 and −0.025 μB per formula unit.", "Its elastic constants didn't settle whether the structure is mechanically stable, and these results are for it with its symmetry kept.", "The remaining notes are on the crystal's structure and ground state.", "The magnetic order is undecided, since no order with opposed spins was tried. DFT often gives a metal weak moments that the real one lacks, so this one's may not be real."]}, "run_times": {"this_property": ["r²SCAN relaxation in a fixed cell, 9 runs (16 atoms, 5×5×5 k-mesh, spin-polarised): from 75 s (1 step) to 9.5 min (3 steps) on 16 vCPUs, summing to 29 min."]}}